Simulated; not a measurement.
{"series": "Grain boundaries in Rh (fcc): symmetric tilt about [1-10]", "what_changes": "the tilt angle, which is 0° on (001)", "about": "These values are gathered from the members' own records, and the series may have further members that aren't given here. A pair of members is compared in the methods that have both. The methods disagree on it if two put it in opposite orders, each by more than any stated margin, and it's otherwise too close to tell if one is within that margin. Signs are counted likewise. A percentage is null where the mean size is within the margin. Agreement between methods doesn't show that they're right.", "quantities": [{"quantity": "the boundary's energy, in J/m²"}, {"quantity": "the work of separation, in J/m²"}, {"quantity": "the excess volume, in Å³/Å²", "methods_and_checks": ["DFT at 0 K in the DFT code, on the lowest form that a search with potentials found, but for any that was set aside. r²SCAN relaxed it, and PBEsol and RPBE are single points, scaled to their own bulk volumes. The parted faces keep the boundary's repeat, with no larger reconstruction, and may keep part of the boundary. This sort missed its lab check, of clean boundaries in metals. The median of three of our higher-energy boundaries stood for a polycrystal. The energies were measured hot, and ours are at 0 K. Works of separation are unchecked."], "members": [{"member": "22.8°, Σ51 (117)[1-10] symmetric tilt boundary", "r²SCAN": 0.22}, {"member": "26.5°, Σ19 (116)[1-10] symmetric tilt boundary", "r²SCAN": 0.26}, {"member": "38.9°, Σ9 (114)[1-10] symmetric tilt boundary", "r²SCAN": 0.16}, {"member": "44.0°, Σ57 (227)[1-10] symmetric tilt boundary", "r²SCAN": 0.2}, {"member": "50.5°, Σ11 (113)[1-10] symmetric tilt boundary", "r²SCAN": 0.12}, {"member": "59.0°, Σ33 (225)[1-10] symmetric tilt boundary", "note": "Few or none of the search's random starts led straight to this form, so a lower one may well exist. With all its atoms free, the cleaved cell's thin grains or its second boundary changed, and r²SCAN's work of separation was 4.07 J/m². So the half of it around that boundary was held, which can leave the work a few per cent high.", "r²SCAN": 0.22}, {"member": "62.4°, Σ67 (337)[1-10] symmetric tilt boundary", "note": "Few or none of the search's random starts led straight to this form, so a lower one may well exist. With all its atoms free, the cleaved cell's thin grains or its second boundary changed, and r²SCAN's work of separation was 3.77 J/m². So the half of it around that boundary was held, which can leave the work a few per cent high.", "r²SCAN": 0.2}, {"member": "70.5°, Σ3 (112)[1-10] symmetric tilt boundary", "r²SCAN": 0.21}, {"member": "80.6°, Σ43 (335)[1-10] symmetric tilt boundary", "note": "Few or none of the search's random starts led straight to this form, so a lower one may well exist. The grains are distorted even in their middles (an atom's neighbours lie up to 0.13 Å from their places), so the two boundaries interact. ", "r²SCAN": 0.2}, {"member": "86.6°, Σ17 (223)[1-10] symmetric tilt boundary", "r²SCAN": 0.19}, {"member": "90.6°, Σ99 (557)[1-10] symmetric tilt boundary", "r²SCAN": 0.19}, {"member": "97.0°, Σ57 (445)[1-10] symmetric tilt boundary", "r²SCAN": 0.19}, {"member": "109.5°, Σ3 (111)[1-10] symmetric tilt boundary", "r²SCAN": 0.0}, {"member": "129.5°, Σ11 (332)[1-10] symmetric tilt boundary", "r²SCAN": 0.24}, {"member": "134.0°, Σ59 (553)[1-10] symmetric tilt boundary", "r²SCAN": 0.27}, {"member": "141.1°, Σ9 (221)[1-10] symmetric tilt boundary", "r²SCAN": 0.27}, {"member": "148.4°, Σ27 (552)[1-10] symmetric tilt boundary", "r²SCAN": 0.28}, {"member": "153.5°, Σ19 (331)[1-10] symmetric tilt boundary", "r²SCAN": 0.28}, {"member": "159.9°, Σ33 (441)[1-10] symmetric tilt boundary", "note": "Few or none of the search's random starts led straight to this form, so a lower one may well exist. The grains are distorted even in their middles (an atom's neighbours lie up to 0.19 Å from their places), so the two boundaries interact. ", "r²SCAN": 0.23}, {"member": "163.9°, Σ51 (551)[1-10] symmetric tilt boundary", "r²SCAN": 0.24}, {"member": "168.5°, Σ99 (771)[1-10] symmetric tilt boundary", "note": "Few or none of the search's random starts led straight to this form, so a lower one may well exist. The grains are distorted even in their middles (an atom's neighbours lie up to 0.14 Å from their places), so the two boundaries interact. ", "r²SCAN": 0.15}]}]}